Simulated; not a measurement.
{"formula": "CsCaPO4", "space_group": "P2_1/m", "property": "electric field gradients and quadrupole couplings", "method": {"name": "r²SCAN", "program": "dft", "known_error": "In our tests on 74 crystals, 83 quadrupole couplings of various elements lay typically 10% from the measured ones, and within 25% four times in five, though small ones can be far off."}, "notes": ["The gradients are for atoms at rest. Vzz is the tensor's principal value of largest size. A coupling is the size of eQVzz/h, for the isotope's tabulated quadrupole moment Q (Stone, IAEA, INDC(NDS)-0833, 2021). A site's number counts its element's sites in the structure's order.", "The remaining notes are on the crystal's structure and ground state.", "The gap in r²SCAN is typically 20 to 30% too narrow, by our tests."], "caution": "Some of these results are doubtful; see the notes after them.", "structure": {"cell": {"a": 5.59, "b": 5.738, "c": 7.899, "beta": 108.23}, "sites": [["Cs", "2e", 0.1991, 0.25, 0.4306], ["Ca", "2e", 0.2775, 0.25, 0.9626], ["P", "2e", 0.7262, 0.25, 0.8465], ["O", "2e", 0.8873, 0.25, 0.72], ["O", "2e", 0.9045, 0.25, 0.0404], ["O", "4f", 0.45, 0.5347, 0.1814]], "relaxed_in": "r²SCAN", "starting_structure": "a calculated one from the Alexandria database"}, "values": {"sites": {"Cs": {"Vzz_1e21_V_per_m2": 8.93, "asymmetry": 0.76, "isotope": "133Cs", "quadrupole_coupling_size_MHz": 0.741, "highest_NQR_line_MHz": 0.149}, "Ca": {"Vzz_1e21_V_per_m2": 1.66, "asymmetry": 0.6, "isotope": "43Ca", "quadrupole_coupling_size_MHz": 1.64, "highest_NQR_line_MHz": 0.339}, "P": {"Vzz_1e21_V_per_m2": -0.85, "asymmetry": 0.87}, "O1": {"Vzz_1e21_V_per_m2": 7.76, "asymmetry": 0.14, "Vzz_axis": "towards a neighbouring P", "isotope": "17O", "quadrupole_coupling_size_MHz": 4.8, "highest_NQR_line_MHz": 1.44}, "O2": {"Vzz_1e21_V_per_m2": 7.24, "asymmetry": 0.04, "Vzz_axis": "towards a neighbouring P", "isotope": "17O", "quadrupole_coupling_size_MHz": 4.48, "highest_NQR_line_MHz": 1.34}, "O3": {"Vzz_1e21_V_per_m2": 7.51, "asymmetry": 0.11, "Vzz_axis": "towards a neighbouring P", "isotope": "17O", "quadrupole_coupling_size_MHz": 4.65, "highest_NQR_line_MHz": 1.39}}}, "ground_state": {"method": "r²SCAN", "program": "dft", "energy_above_hull_meV_per_atom": 0, "magnetic_order": "none"}, "notes_on_the_results": {"notes": ["By Löwdin's projections, O1's p orbital along the axis of Vzz holds 1.56 electrons, and the two across it 1.75 each on average; O2's p orbital along the axis of Vzz holds 1.56 electrons, and the two across it 1.76 each on average; O3's p orbital along the axis of Vzz holds 1.57 electrons, and the two across it 1.75 each on average. These counts move charge from anions to cations, so they compare only between sites with like neighbours, and to about 0.03 electron. In our tests such counts followed large changes of a gradient, but not always those of about 10%.", "Where the asymmetry is near 1, Vzz's sign and axis say little."]}, "run_times": {"this_property": ["r²SCAN single point with electric field gradients (14 atoms, 160 k-points): 11 s on 4 vCPUs (AMD EPYC).", "r²SCAN single point (14 atoms, 160 k-points): 15 s on 4 vCPUs (AMD EPYC).", "Together these used 1.7 vCPU-minutes."]}}